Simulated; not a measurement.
{"material": "amorphous SiO₂/largely crystalline HfO₂ with an oxide layer of 50% Dy and 50% Gd, at 3.6×10¹⁴ cations/cm²", "family": "thinner and thicker dipole layers between amorphous silica and largely crystalline hafnia", "design": {"dopant": "Dy", "codopant": "Gd", "share": 50, "cations": 4}, "added_cations_1e14_per_cm2": {"Dy": 1.81, "Gd": 1.81}, "method": "Learned potentials made this structure. NEP89 quenched the two films, and PET-MAD relaxed them, and then, with every mass set to 25 u, melted the middle of the stack at 5000 K, held it at 3200 K for 4.5 ps, cooled it to 1400 K in 9 ps and then to 100 K, and relaxed it. r²SCAN in VASP at 420 eV (PAW, Γ point, dipole correction) then relaxed it for up to 12 steps, towards 0.12 eV/Å. Atoms tagged 0 stayed where the potentials put them, and those tagged 2 moved as one body. A threshold shift is the vacuum step of a blank, which is the same stack with a layer of HfO₂, less this stack's. The learned potential is poor for open 4f shells, so it melted Y in place of Dy, and only the DFT relaxation tells the two apart. There Dy is trivalent, with its 4f electrons held in the core, so their levels are left out of the gap. The learned potential is poor for open 4f shells, so it melted Y in place of Gd, and only the DFT relaxation tells the two apart. There Gd is trivalent, with its 4f electrons held in the core, so their levels are left out of the gap. Our DFT code has no PAW file of Eu, Gd or Yb with 4f in the core, so VASP calculated these cells. The undoped ones are our DFT code's. The blank's layer has as many cations as this one. What HSE06 adds to the blank is taken from a blank with eight. No cell was tested for whether bonds still join the silica to the hafnia.", "check_against_measurements": "At this dose the method failed its check. With La, Al and Y, mean shifts from the blank were 0.165 V off, where predicting no shift gives 0.166, though the three came out in the measured order. From the stack with no layer, which wasn't the check's zero, they were 0.05 V off. The measured values were interpolated or scaled from other doses, and the other elements and quantities are unchecked at this one. Measured with Dy alone, in other stacks: about −0.25 V from a 1 nm cap, of which an unknown share reached the interface (Van Elshocht et al., Journal of Vacuum Science and Technology B 27, 209, 2009). Measured with Gd alone, in other stacks: about −0.35 V from a cap of unknown dose, though +0.11 V without the gate's silicon overlayer (Caraveo-Frescas et al., Applied Physics Letters, 2012).", "limits": "There is no silicon channel, gate metal or fixed charge, and the layer was put at the interface by hand. The potentials have no explicit long-range electrostatics. PET-MAD's energies favour large dipoles more than r²SCAN's do, so it probably exaggerates differences between layers. The slab's free faces can set its gap. The melt's height is fixed by an assumed volume for each oxide, which the added thickness mostly repeats.", "note": "This is one small glass. Its step scatters from glass to glass by 0.6 to 1.2 V, depending on the layer, so only the mean of many is a prediction. A state's shares are of its weight inside VASP's PAW spheres, and another division would give other shares.", "caution": "Some of these results are doubtful; see the notes after them.", "zero_of_the_shifts": "The blank only adds HfO₂ to HfO₂, which should shift nothing, yet its vacuum step lies 0.21 ± 0.05 V from that of the stack with no layer, for an unknown cause. So the zero of these shifts is unsure by about that much, and those from the blank were mostly more negative than the measured ones.", "threshold_shift_of_all_cells_V": {"mean": -0.305, "standard_error": 0.072, "cells": 127, "mean_from_the_stack_with_no_layer": -0.09}, "r2SCAN": {"vacuum_step_hafnia_less_silica_eV": -1.393, "slab_gap_eV": 4.11, "highest_filled_state_shares": {"O": 0.94, "Si": 0.0, "Hf": 0.04, "Gd": 0.01, "Dy": 0.01}, "lowest_empty_state_shares": {"O": 0.15, "Si": 0.0, "Hf": 0.84, "Gd": 0.0, "Dy": 0.0}, "threshold_shift_V": 0.08, "largest_force_left_eV_per_angstrom": 0.108, "dopants": {"Dy": {"effective_coordination_number": 4.22, "oxygen_bond_angstrom": 2.206, "share_of_its_oxygens_on_Si": 0.67, "share_of_its_oxygens_on_Hf": 0.44}, "Gd": {"effective_coordination_number": 6.3, "oxygen_bond_angstrom": 2.383, "share_of_its_oxygens_on_Si": 0.54, "share_of_its_oxygens_on_Hf": 0.54}}, "Si_O_Si_bridges": 43, "oxygens_on_one_Si": 10, "O_O_bonds": 0}, "structure_from_the_learned_potentials": {"cell_angstrom": [10.5, 10.5, 28.0], "elements": "O Si O Si O O O Si Si Si Si O O O O O O O Si O O O O O O O O Si Si O O O Si Si Si Si O O O O O Si O Si Si O O Si O O O Si Si Si O O Si O O O O O O O O O O Si Si O O Si O O O O Hf O Hf O Hf O O O O O O O Hf O O O O Hf O Hf Hf Hf Hf Hf O O O O O O O O Hf Hf O O O O O O O O Hf Hf O O Hf O Hf O O Hf O Hf O Hf O O Hf O Hf O Hf Hf O Hf O O Gd Gd Dy Dy O O O O O O", "tags": "1110001101110111100011001101110100101100111100011110000000010000010000011221121111111212211212212211222212111121112221121222222221121121221211221111111111", "positions_angstrom": [[0.424, 4.667, 12.098], [3.933, 2.516, 12.202], [6.914, 2.649, 10.088], [8.991, 2.382, 6.494], [5.299, 9.043, 7.393], [9.316, 6.219, 5.408], [7.405, 9.59, 11.92], [8.414, 0.295, 11.632], [4.609, 7.704, 7.976], [1.957, 4.846, 11.417], [7.076, 2.946, 11.687], [1.768, 10.442, 10.474], [9.418, 9.768, 7.755], [0.642, 2.154, 14.986], [6.876, 5.632, 9.713], [5.617, 6.578, 11.819], [4.302, 5.134, 9.778], [3.86, 3.095, 8.281], [1.38, 1.75, 6.853], [6.755, 5.609, 5.4], [2.847, 3.856, 12.438], [4.868, 7.611, 9.564], [10.026, 8.776, 5.407], [5.055, 3.831, 6.142], [8.118, 4.197, 12.019], [8.634, 0.734, 10.053], [8.08, 2.36, 7.848], [5.456, 6.216, 10.27], [2.489, 7.565, 12.702], [9.986, 10.414, 11.955], [10.437, 7.407, 7.606], [7.826, 1.653, 12.358], [5.292, 5.45, 6.074], [2.692, 6.386, 6.425], [2.704, 0.956, 9.614], [8.342, 5.941, 9.034], [9.249, 6.579, 12.762], [9.443, 5.535, 10.154], [0.071, 2.704, 6.766], [8.96, 0.892, 5.79], [1.927, 4.292, 9.904], [0.152, 0.561, 15.167], [2.497, 6.379, 11.534], [0.589, 9.563, 11.13], [9.948, 10.167, 6.257], [8.339, 5.241, 7.593], [8.464, 3.611, 5.575], [7.57, 1.514, 9.127], [9.488, 10.111, 14.655], [1.196, 8.56, 12.288], [5.495, 3.088, 12.163], [4.161, 2.634, 6.759], [5.199, 0.071, 7.908], [8.218, 5.172, 5.974], [0.951, 0.298, 6.255], [2.693, 2.35, 6.088], [10.4, 7.28, 5.975], [2.547, 5.174, 7.518], [3.906, 0.121, 8.886], [10.396, 8.661, 9.975], [8.208, 7.57, 8.875], [5.4, 6.366, 7.441], [3.919, 6.022, 5.391], [6.625, 0.3, 8.616], [1.715, 1.569, 8.416], [3.399, 1.932, 10.748], [4.995, 1.237, 6.782], [9.597, 8.398, 8.605], [3.162, 4.442, 8.846], [3.12, 7.67, 7.319], [1.366, 6.71, 5.573], [9.324, 5.309, 11.791], [5.352, 2.602, 18.934], [1.819, 9.642, 22.605], [1.82, 6.144, 22.609], [2.275, 4.283, 16.358], [3.94, 4.503, 18.418], [1.818, 2.641, 22.605], [6.608, 9.577, 16.884], [2.841, 6.222, 18.19], [3.984, 0.918, 18.466], [2.582, 0.921, 16.93], [0.109, 2.446, 18.925], [5.484, 7.749, 17.031], [7.734, 4.336, 16.967], [4.224, 4.394, 20.596], [8.062, 6.16, 18.794], [9.474, 4.399, 20.594], [2.97, 7.892, 22.181], [5.371, 9.719, 18.719], [0.078, 9.633, 18.928], [9.478, 7.891, 20.596], [3.747, 8.54, 13.016], [2.967, 0.892, 22.178], [6.745, 0.894, 20.792], [1.06, 5.948, 17.083], [0.384, 9.642, 21.076], [5.635, 6.143, 21.08], [4.024, 8.008, 18.38], [9.245, 7.91, 18.404], [9.471, 0.898, 20.593], [1.499, 4.394, 20.791], [9.511, 9.646, 22.544], [9.509, 2.646, 22.545], [0.072, 6.129, 18.869], [9.512, 6.143, 22.551], [5.174, 1.012, 16.78], [3.084, 8.611, 16.661], [1.5, 9.632, 17.329], [9.089, 4.333, 18.558], [6.749, 4.395, 20.79], [5.273, 4.411, 16.965], [7.708, 0.948, 16.91], [10.481, 4.186, 17.183], [4.221, 0.893, 20.595], [7.072, 6.143, 22.608], [4.262, 9.644, 22.553], [3.76, 1.493, 13.425], [6.579, 2.62, 17.334], [8.216, 0.894, 22.177], [2.813, 9.701, 18.897], [4.262, 6.141, 22.549], [8.221, 7.893, 22.18], [1.504, 7.893, 20.789], [2.967, 4.391, 22.179], [7.068, 2.645, 22.607], [6.752, 7.892, 20.791], [5.631, 2.645, 21.079], [7.07, 9.642, 22.606], [9.115, 0.811, 18.482], [5.841, 9.477, 14.974], [5.632, 9.642, 21.08], [0.292, 7.942, 16.938], [8.065, 9.563, 18.549], [0.382, 2.644, 21.076], [5.334, 6.106, 18.971], [8.219, 4.394, 22.179], [1.496, 0.893, 20.789], [1.302, 2.582, 17.227], [0.384, 6.144, 21.08], [2.825, 2.798, 18.576], [6.66, 6.118, 17.374], [4.226, 7.899, 20.598], [4.258, 2.643, 22.548], [3.762, 10.412, 14.951], [10.362, 7.852, 14.309], [1.23, 4.346, 14.354], [5.971, 8.394, 12.915], [0.067, 5.864, 15.322], [8.024, 2.585, 18.806], [7.943, 7.75, 16.75], [10.498, 0.749, 16.89], [1.897, 6.791, 13.987], [1.451, 10.02, 15.116]]}, "structure_after_r2SCAN": {"cell_angstrom": [10.5, 10.5, 28.0], "elements": "O Si O Si O O O Si Si Si Si O O O O O O O Si O O O O O O O O Si Si O O O Si Si Si Si O O O O O Si O Si Si O O Si O O O Si Si Si O O Si O O O O O O O O O O Si Si O O Si O O O O Hf O Hf O Hf O O O O O O O Hf O O O O Hf O Hf Hf Hf Hf Hf O O O O O O O O Hf Hf O O O O O O O O Hf Hf O O Hf O Hf O O Hf O Hf O Hf O O Hf O Hf O Hf Hf O Hf O O Gd Gd Dy Dy O O O O O O", "tags": "1110001101110111100011001101110100101100111100011110000000010000010000011221121111111212211212212211222212111121112221121222222221121121221211221111111111", "positions_angstrom": [[0.351, 4.473, 12.011], [3.839, 2.44, 12.189], [6.781, 2.566, 10.085], [8.991, 2.382, 6.494], [5.299, 9.043, 7.393], [9.316, 6.219, 5.408], [7.404, 9.508, 11.668], [8.399, 0.244, 11.562], [4.609, 7.704, 7.976], [1.869, 4.786, 11.366], [6.979, 2.812, 11.681], [1.75, 10.43, 10.453], [9.418, 9.768, 7.755], [0.294, 1.496, 14.693], [6.88, 5.622, 9.707], [5.561, 6.426, 11.813], [4.298, 5.106, 9.77], [3.86, 3.095, 8.281], [1.38, 1.75, 6.853], [6.755, 5.609, 5.4], [2.778, 3.791, 12.38], [4.876, 7.585, 9.57], [10.026, 8.776, 5.407], [5.055, 3.831, 6.142], [8.064, 4.02, 11.948], [8.671, 0.812, 10.033], [8.08, 2.36, 7.848], [5.449, 6.164, 10.247], [2.422, 7.521, 12.548], [9.987, 10.471, 11.935], [10.437, 7.407, 7.606], [7.722, 1.52, 12.362], [5.292, 5.45, 6.074], [2.692, 6.386, 6.425], [2.687, 0.933, 9.592], [8.342, 5.941, 9.034], [9.081, 6.404, 12.575], [9.446, 5.396, 10.074], [0.071, 2.704, 6.766], [8.96, 0.892, 5.79], [1.912, 4.216, 9.862], [-0.252, -0.068, 14.872], [2.379, 6.318, 11.398], [0.558, 9.573, 11.106], [9.948, 10.167, 6.257], [8.339, 5.241, 7.593], [8.464, 3.611, 5.575], [7.554, 1.518, 9.112], [9.08, 9.502, 14.345], [1.122, 8.492, 12.172], [5.417, 2.938, 12.23], [4.161, 2.634, 6.759], [5.199, 0.071, 7.908], [8.218, 5.172, 5.974], [0.951, 0.298, 6.255], [2.693, 2.35, 6.088], [10.4, 7.28, 5.975], [2.547, 5.174, 7.518], [3.906, 0.121, 8.886], [10.353, 8.68, 9.969], [8.208, 7.57, 8.875], [5.4, 6.366, 7.441], [3.919, 6.022, 5.391], [6.625, 0.3, 8.616], [1.715, 1.569, 8.416], [3.382, 1.9, 10.718], [4.995, 1.237, 6.782], [9.597, 8.398, 8.605], [3.162, 4.442, 8.846], [3.12, 7.67, 7.319], [1.366, 6.71, 5.573], [9.267, 5.109, 11.687], [4.93, 1.904, 18.561], [1.361, 8.91, 22.206], [1.362, 5.412, 22.21], [2.021, 3.501, 16.185], [3.516, 3.753, 18.008], [1.36, 1.91, 22.206], [6.269, 8.779, 16.61], [2.452, 5.519, 17.832], [3.569, 0.225, 18.118], [2.145, 0.234, 16.642], [-0.359, 1.775, 18.566], [5.091, 7.019, 16.663], [7.346, 3.619, 16.581], [3.766, 3.662, 20.197], [7.647, 5.43, 18.393], [9.016, 3.668, 20.195], [2.512, 7.161, 21.782], [4.96, 9.014, 18.331], [-0.344, 8.902, 18.547], [9.02, 7.16, 20.197], [3.685, 8.537, 12.703], [2.508, 0.16, 21.779], [6.287, 0.163, 20.393], [0.739, 5.224, 16.726], [-0.074, 8.91, 20.677], [5.177, 5.412, 20.681], [3.617, 7.294, 17.996], [8.852, 7.165, 18.039], [9.013, 0.167, 20.194], [1.041, 3.662, 20.392], [9.052, 8.914, 22.145], [9.05, 1.915, 22.146], [-0.354, 5.411, 18.485], [9.054, 5.412, 22.152], [4.692, 0.457, 16.42], [2.689, 7.936, 16.349], [1.11, 8.938, 17.013], [8.689, 3.62, 18.149], [6.291, 3.663, 20.391], [4.888, 3.682, 16.593], [7.248, 0.194, 16.609], [10.113, 3.509, 16.775], [3.762, 0.162, 20.196], [6.613, 5.412, 22.209], [3.803, 8.913, 22.154], [3.44, 1.457, 13.406], [6.16, 1.913, 16.96], [7.758, 0.162, 21.778], [2.404, 8.991, 18.567], [3.803, 5.41, 22.15], [7.762, 7.161, 21.781], [1.046, 7.161, 20.39], [2.509, 3.66, 21.78], [6.61, 1.914, 22.208], [6.293, 7.16, 20.392], [5.173, 1.913, 20.68], [6.612, 8.911, 22.207], [8.66, 0.099, 18.122], [5.559, 8.991, 14.734], [5.174, 8.911, 20.681], [-0.083, 7.204, 16.575], [7.674, 8.821, 18.227], [-0.077, 1.912, 20.677], [4.912, 5.353, 18.574], [7.76, 3.662, 21.78], [1.037, 0.161, 20.39], [0.894, 1.876, 16.975], [-0.075, 5.413, 20.681], [2.398, 2.053, 18.32], [6.236, 5.372, 16.996], [3.768, 7.168, 20.199], [3.8, 1.912, 22.149], [3.446, 9.987, 14.666], [10.295, 7.375, 14.13], [1.188, 3.42, 14.076], [5.948, 8.318, 12.676], [0.203, 5.132, 14.823], [7.604, 1.885, 18.412], [7.547, 7.052, 16.41], [10.074, 0.096, 16.579], [1.929, 6.806, 13.872], [1.053, 9.407, 14.849]]}, "notes_on_the_results": {"known_limit": "Where our DFT code holds a lanthanide's 4f shell in the core, it uses pslibrary's PAW files with an added f projector. That projector was set by agreement with VASP, so a repeat in VASP isn't wholly independent. "}, "run_times": ["melt and quench of 2 cells with the learned potential PET-MAD, 64 runs (154 atoms): 1,922 to 4,210 s each on 4 vCPUs (AMD EPYC, Intel Xeon).", "r²SCAN relaxation in VASP, 128 runs (154 atoms): 624 to 10,352 s each on 16 vCPUs (AMD EPYC, Intel Xeon).", "HSE06 single point in VASP, 4 runs (154 atoms): 999 to 1,909 s each on 16 vCPUs (AMD EPYC, Intel Xeon)."]}